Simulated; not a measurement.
{"formula": "KNd(SO4)2", "space_group": "P-1", "property": "lattice thermal conductivity", "of": {"temperature_K": 600}, "method": {"name": "the phonons' Boltzmann equation with three-phonon, four-phonon and isotope scattering, and wave-like tunnelling between branches, on forces from r²SCAN", "program": "Our DFT code, phono3py 4.13 and FourPhonon 1.3, with our own scripts for the force constants", "known_error": "In our tests near 300 K, some in PBEsol, crystals that were too anharmonic for this method or had imaginary modes came out at 0.3 to 4 times the measured value."}, "notes": ["The crystal is taken as perfectly ordered, and any mixing of its elements on one kind of site, as in a solid solution, would usually lower the conductivity, and greatly if their masses differ widely.", "Wavevectors q are in the reciprocal axes of the conventional cell.", "Our tests of these vibrations against measurement had no crystal with a partly filled 4f shell in the core.", "The remaining notes are on the crystal's structure and ground state.", "Nd is calculated as trivalent, with its 4f electrons held in the core, so their moment and levels are left out. Its PAW file is pslibrary's, regenerated with an added f projector that was set by agreement with VASP.", "The gap in r²SCAN is usually too narrow, but the 4f levels that are left out, above all Pr's and Tb's, can really lie inside a wide gap, and make the real one narrower still."], "caution": "Some of these results are doubtful; see the notes after them.", "structure": {"cell": {"a": 5.427, "b": 6.955, "c": 8.447, "alpha": 86.06, "beta": 88.56, "gamma": 88.26}, "sites": [["K", "2i", 0.2487, 0.1512, 0.3131], ["Nd", "2i", 0.185, 0.3187, 0.7961], ["S", "2i", 0.2581, 0.6731, 0.4309], ["S", "2i", 0.2788, 0.8014, 0.954], ["O", "2i", 0.037, 0.8061, 0.4248], ["O", "2i", 0.123, 0.6395, 0.9136], ["O", "2i", 0.164, 0.8783, 0.0978], ["O", "2i", 0.2225, 0.5359, 0.3069], ["O", "2i", 0.2758, 0.5773, 0.5904], ["O", "2i", 0.288, 0.9507, 0.8222], ["O", "2i", 0.4673, 0.2737, 0.0136], ["O", "2i", 0.4828, 0.7848, 0.3927]], "relaxed_in": "r²SCAN", "starting_structure": "a calculated one from the Materials Project"}, "values": {"conductivity_W_per_m_K": null}, "ground_state": {"method": "r²SCAN", "program": "our DFT code", "energy_above_hull_meV_per_atom": 5, "magnetic_order_without_4f_moments": "none"}, "notes_on_the_results": {"notes": ["The conductivity isn't settled, since at 600 K the calculated widths of its phonons are on average 11.4% of their frequencies, and we trust this perturbation theory only up to 8%. Without four-phonon scattering, whose calculated rates are unsure once they are so high, the mean width would be 6.0%. The fitted force constants give no imaginary phonon.", "The solution itself came to 0.79 W/(m K), as a mean over directions. That and the figures below may be far off, and count as no values. In our tests, crystals that were too anharmonic mostly came out at 0.4 to 0.9 times their measured conductivities, but CuI at 4 times. The force constants were fitted to the forces in 142 randomly displaced supercells, with Born charges found by perturbation theory in our DFT code with r²SCAN.", "By direction, the solution came to 0.82 W/(m K) along a, 0.80 along b and 0.73 along c, and its principal values are 0.62, 0.81 and 0.93. The lowest lies 37° from c.", "The heat capacity is 2.70 MJ/(m³ K). In displacements as large as classical thermal motion's, the cubic forces are 19% of the harmonic ones. The strongest bonds set that figure, which says little of a loosely held atom. Over all the modes, most of which carry little heat, the phonons' widths are on average 11.4% of their frequencies, and would be 6.0% without four-phonon scattering. Four-phonon collisions make 35% of the scattering of those that carry the heat.", "Half of the heat is carried by phonons below 49 cm⁻¹, and nine tenths below 465, in a spectrum that reaches 1255 and whose widest gap runs from 656 to 986. Half is carried by free paths of over 1.6 nm, in modes that hold 0.75% of the heat capacity. Half is carried by phonons that are faster than 2.3 km/s, and half by those that live longer than 0.83 ps. These medians follow whichever modes still carry the heat, so more scattering can raise them.", "By frequency, in steps of 200 cm⁻¹ from zero, the shares of the heat are 84, 5, 3, 2, 0 and 5%, with 2% above 1200. By branch, counted from the lowest at each wavevector, the first 6 carry 13, 34, 14, 3, 2 and 1%, and the other 66 together 31%.", "These are the 8 modes with the largest shares of the heat on this mesh of 245 wavevectors, each with its number of equivalent wavevectors, its frequency, speed and lifetime, and their joint share: branch 2 at q = (0, 1/7, 0), ×2, 21 cm⁻¹, 3.0 km/s, 9.9 ps, 5.4%; branch 2 at q = (1/7, 0, 0), ×2, 28 cm⁻¹, 3.4 km/s, 4.6 ps, 4.8%; branch 3 at q = (0, 1/7, 0), ×2, 36 cm⁻¹, 5.1 km/s, 2.3 ps, 3.7%; branch 1 at q = (0, 1/7, 0), ×2, 19 cm⁻¹, 2.9 km/s, 5.9 ps, 3.1%; branch 2 at q = (0, 0, 1/5), ×2, 23 cm⁻¹, 2.9 km/s, 4.2 ps, 2.7%; branch 3 at q = (1/7, 0, 0), ×2, 38 cm⁻¹, 4.1 km/s, 1.6 ps, 2.3%; branch 2 at q = (0, 1/7, −1/5), ×2, 34 cm⁻¹, 3.1 km/s, 3.6 ps, 2.1%; branch 2 at q = (1/7, 1/7, 0), ×2, 31 cm⁻¹, 3.1 km/s, 3.0 ps, 2.0%. The modes nearest Γ also stand for the longer waves that the mesh misses, so their shares, and those of the lowest frequencies, depend on the mesh. The four-phonon rates are sampled at random, so the lifetime and share of a mode that is scattered mostly that way can be far off.", "It would be 24% higher without four-phonon scattering, the same with one isotope of each element, and the same by relaxation times, which treat every collision as resisting the flow. Tunnelling between modes gives 67% of it, or 0.53 W/(m K), which is left out of the shares of the heat above. Our own correction for the longest sound waves, which phono3py's mesh samples poorly, gives 5% of the conductivity. In grains of 100 nm, whose walls scatter every phonon, it is 0.77 W/(m K), or 97% as much. That includes 0.53 W/(m K) of tunnelling, which was calculated again with the walls' scattering added to the modes' widths. Of the heat in those grains, tunnelling aside, half is carried below 52 cm⁻¹ and nine tenths below 587, and the lowest three branches carry 60%. With tunnelling, the conductivity within such a grain is 0.80 W/(m K) along a, 0.77 along b and 0.72 along c. Tunnelling isn't calculated again for the mean values without four-phonon scattering and with one isotope of each element, but is held at 0.53 W/(m K).", "By the fitted force constants, the lowest optical mode at Γ is 66 cm⁻¹, with 54% of its kinetic energy on Nd, 23% on K and 19% on O; and the lowest mode of the waves that double the cell, at q = (0, 0, 1/2), is 24 cm⁻¹, with 47% of its kinetic energy on Nd, 34% on O and 12% on S. Under 40 cm⁻¹ the fit can be off by tens of cm⁻¹, and can hide a weak instability. A mode can be low because its atoms are heavy, so these shares needn't show which atom is held most loosely.", "At 600 K its phonons are strongly damped. Heat then also shifts their frequencies, which is left out, and can change the value by a third or more. The 4f levels of Nd, which scatter phonons and hold heat in a real crystal, are left out.", "A separate calculation of its harmonic spectrum, by frozen waves, found no imaginary mode at its own wavevectors.", "The remaining notes are on the crystal's structure and ground state.", "The crystal lies 5 meV per atom above another structure of this formula, a measured one (COD 1540153) in space group P2_1/c."]}, "run_times": {"this_property": ["Drawing of randomly displaced supercells: 4 s on 4 vCPUs (AMD EPYC).", "Our DFT code, r²SCAN single point, 146 runs: from 6 s (72 atoms, 4 k-points) to 27 s (120 atoms, 4 k-points) on 16 vCPUs (AMD EPYC), summing to 32 min.", "Our DFT code, r²SCAN DFPT permittivity and Born charges with their ground state (24 atoms, 36 k-points): 1.8 min on 16 vCPUs (AMD EPYC).", "phono3py and FourPhonon, phonon Boltzmann transport with three-phonon scattering and randomly sampled four-phonon processes, after a fit of force constants to given forces (24 atoms, 245 three-phonon q-points): 22 min on 16 vCPUs (AMD EPYC).", "Together these used 15 vCPU-hours."]}}